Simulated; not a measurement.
{"formula": "Rb3LiMn2Br8", "space_group": "P-3m1", "property": "Bader charges", "method": {"name": "r²SCAN+U+rVV10 (U = 1.7 eV on Mn), with Bader's analysis of the density", "program": "our DFT code", "known_error": "In our tests on over 100 crystals, our DFT code's and VASP's mean charges of an element differed by 0.01 e in the median, and by about 0.3 e at most, in perchlorates, where our DFT code's match a calculation with all the electrons."}, "notes": ["A Bader charge is not an oxidation state: in a salt it's usually smaller, and in an alloy it also counts how the atoms share the space.", "Our own script averages the atoms' charges, and gives any maximum of the density on a bond between two like atoms of a non-metal or metalloid to those atoms.", "The remaining notes are on the crystal's structure and ground state.", "In our tests on five chlorides and bromides, the gap in r²SCAN with a U was up to 1.5 eV too narrow.", "r²SCAN+U+rVV10 can choose the wrong magnetic order, or give one to a crystal that really has none."], "values": {"mean_charges_e": {"Rb": 0.87, "Li": 0.91, "Mn": 1.3, "Br": -0.77}, "mean_basin_volumes_Å3": {"Rb": 30.6, "Li": 3.9, "Mn": 14.7, "Br": 42.7}}, "structure": {"cell": {"a": 7.506, "c": 9.573}, "sites": [["Rb", "1a", 0, 0, 0], ["Rb", "2d", "1/3", "2/3", 0.3897], ["Li", "1b", 0, 0, 0.5], ["Mn", "2d", "1/3", "2/3", 0.7959], ["Br", "2d", "1/3", "2/3", 0.0506], ["Br", "6i", 0.1606, 0.8394, 0.6793]], "relaxed_in": "r²SCAN+U+rVV10 (U = 1.7 eV on Mn)", "starting_structure": "a calculated one from the Alexandria database"}, "ground_state": {"method": "r²SCAN+U+rVV10", "program": "our DFT code", "energy_above_hull_meV_per_atom": 56, "magnetic_order": "antiferromagnetic"}, "run_times": {"this_property": ["Our DFT code, r²SCAN+U+rVV10 single point with Bader charges (28 atoms, 72 k-points, spin-polarised): 80 s on 16 vCPUs (Intel Xeon)."]}}